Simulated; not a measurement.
{"formula": "Sc5In3", "space_group": "P6_3/mcm", "property": "plasma frequency and Fermi velocity", "method": {"name": "r²SCAN", "program": "The DFT code and BoltzTraP2 26.3.1", "known_error": "In our tests on 28 metals, its plasma frequencies missed the measured ones by 13% in the median and were mostly too high, most of all in the magnets Fe and FeSn, at 1.7 and 2.6 times the measured."}, "notes": ["BoltzTraP2 interpolated the bands from 128 irreducible k-points. The sums over the Fermi surface are at 300 K, without spin–orbit coupling. The plasma frequency is Drude's, unscreened. All electrons are taken to have one mean free path λ, which isn't calculated. Correlations that make electrons heavier are left out."], "structure": {"cell": {"a": 8.52, "c": 6.08}, "sites": [["Sc", "4d", "1/3", "2/3", 0], ["Sc", "6g", 0.236, 0, 0.25], ["In", "6g", 0.6002, 0, 0.25]], "relaxed_in": "r²SCAN", "starting_structure": "a calculated one from the Alexandria database"}, "values": {"plasma_frequency_eV": 1.71, "rms_fermi_velocity_1e5_m_per_s": 1.48, "resistivity_times_mean_free_path_1e-16_ohm_m2": 27.2, "lowest_plasma_frequency_eV": 1.67, "highest_plasma_frequency_eV": 1.78, "resistivity_times_mean_free_path_along_best_axis_1e-16_ohm_m2": 24.1, "resistivity_times_mean_free_path_along_worst_axis_1e-16_ohm_m2": 29.1}, "ground_state": {"method": "r²SCAN", "program": "dft", "energy_above_hull_meV_per_atom": 41, "magnetic_order": "none"}, "notes_on_the_results": {"notes": ["The plasma frequency is 1.67 eV in the ab plane and 1.78 along c, with a root mean square of 1.71. On their own k-mesh, these sums have 1.22 states per eV and atom at the Fermi level.", "The resistivity times λ is 29.1 × 10⁻¹⁶ Ω m² in the ab plane and 24.1 along c, with a harmonic mean of 27.2."]}, "run_times": {"this_property": ["r²SCAN single point with band energies, 5 runs (16 atoms, 175 k-points): from 15 s (bands at 128 k-points) to 47 s (bands at 35 k-points) on 16 vCPUs, summing to 3.1 min.", "BoltzTraP2, band interpolation and Boltzmann transport, 3 runs (16 atoms): from 3 s (14 bands, 35 irreducible k-points) to 4 s (15 bands, 128 irreducible k-points) on 4 vCPUs (AMD EPYC), summing to 11 s.", "Together these used 51 vCPU-minutes."]}}